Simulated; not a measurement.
{"formula": "CuAu3Ga2", "space_group": "Pmmn", "property": "electric field gradients and quadrupole couplings", "method": {"name": "r²SCAN", "program": "dft", "known_error": "These runs use's own PAW data, which differ from the ground state's."}, "notes": ["The gradients are for atoms at rest. Vzz is the tensor's principal value of largest size. A coupling is the size of eQVzz/h, for the isotope's tabulated quadrupole moment Q (Stone, IAEA, INDC(NDS)-0833, 2021). A site's number counts its element's sites in the structure's order.", "Spin–orbit coupling is left out, which can move the gradients at and beside Au. In our tests it moved some heavy elements' by next to nothing, and Bi's in Bi₂Se₃ by over half."], "caution": "Some of these results are doubtful; see the notes after them.", "structure": {"origin_choice": 2, "cell": {"a": 3.466, "b": 10.638, "c": 5.321}, "sites": [["Cu", "2a", 0.25, 0.25, 0.1321], ["Au", "2a", 0.25, 0.25, 0.6341], ["Au", "4e", 0.25, 0.5807, 0.6677], ["Ga", "4e", 0.25, 0.5955, 0.1475]], "relaxed_in": "r²SCAN", "starting_structure": "a calculated one from the Alexandria database"}, "values": {"sites": {"Cu": {"Vzz_1e21_V_per_m2": -2.14, "asymmetry": 0.17, "isotope": "63Cu", "quadrupole_coupling_size_MHz": 11.4, "highest_NQR_line_MHz": 5.73}, "Au1": {"Vzz_1e21_V_per_m2": -17.9, "asymmetry": 0.01, "Vzz_axis": "along c (towards a neighbouring Cu)", "isotope": "197Au", "quadrupole_coupling_size_MHz": 236, "highest_NQR_line_MHz": 118}, "Au2": {"Vzz_1e21_V_per_m2": -9.67, "asymmetry": 0.08, "Vzz_axis": "along c (towards a neighbouring Ga)", "isotope": "197Au", "quadrupole_coupling_size_MHz": 128, "highest_NQR_line_MHz": 64.0}, "Ga": {"Vzz_1e21_V_per_m2": -6.64, "asymmetry": 0.02, "isotope": "69Ga", "quadrupole_coupling_size_MHz": 27.5, "highest_NQR_line_MHz": 13.7}}}, "ground_state": {"method": "r²SCAN", "program": "dft", "energy_above_hull_meV_per_atom": 48, "magnetic_order": "none"}, "notes_on_the_results": {"notes": ["By Löwdin's projections in the DFT code, Au1's d orbitals hold 9.63 electrons, and dxy + dx²−y² − (dxz + dyz)/2 − dz² is −0.02, with z along the axis of Vzz; Au2's d orbitals hold 9.66 electrons, and dxy + dx²−y² − (dxz + dyz)/2 − dz² is +0.05, with z along the axis of Vzz. These counts move charge from anions to cations, so they compare only between sites with like neighbours, and to about 0.03 electron. A positive imbalance makes Vzz more positive, but uneven p orbitals, which aren't counted, often outweigh it.", "The gradient at Au1 and Au2 is less sure than the known error says. Those of linear gold(I) were 11 to 38% too small, and those of square-planar gold(III) up to 1.9 mm/s off, most of all where the measured one is near zero.", "At Cu and Ga, a coarser mesh of k-points may change the gradient by up to a quarter, or by 0.04 × 10²¹ V/m² where it is small."]}, "run_times": {"this_property": ["r²SCAN single point with electric field gradients (12 atoms, 1,000 k-points): 67 s on 4 vCPUs (Intel Xeon).", "r²SCAN single point with electric field gradients on a coarser k-mesh as a check (12 atoms, 448 k-points): 36 s on 4 vCPUs (Intel Xeon).", "r²SCAN single point (12 atoms, 448 k-points): 48 s on 4 vCPUs (AMD EPYC).", "Together these used 10 vCPU-minutes."]}}